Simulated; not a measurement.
{"formula": "SrTa2N4", "space_group": "Cmcm", "property": "Seebeck coefficient against doping and temperature", "of": {"carriers": "electrons"}, "method": {"name": "Boltzmann equation at a constant relaxation time, on r²SCAN's bands with spin–orbit coupling", "program": "The DFT code and BoltzTraP2 26.3.1", "known_error": "In our tests on 18 doped crystals with gaps under 1 eV in r²SCAN, it missed 76 measured coefficients by 24 μV/K in the median, and nine in ten by under 100. Our checks add no k-points between the lines that a note describes, so a value can occasionally be off by several times what they show, above all where many bands cross near an edge, as in a supercell."}, "notes": ["The undoped values hang on the gap, and the coefficient above all on the assumption that electrons and holes have the same relaxation time. At 300 K they hold only for a perfect crystal, since a real one's defects can outnumber so few carriers.", "Each mass is that of one parabolic band with as many electrons and the same conductivity or Seebeck coefficient. Those are of the electrons alone, and count the undoped crystal's own among them.", "The values without an axis are for grains of all orientations side by side.", "While one sign of carrier conducts, the coefficient depends on how the relaxation time changes with energy, and not on its length. The second set of values has scattering in proportion to the density of states, which in doped crystals missed measurements by more, nearly always falling short, and sometimes had the wrong sign.", "The highest power factor is sought among the dopings of 10¹⁷ to 10²¹ per cm³ that give the coefficient the carriers' own sign, and leave the Fermi level within 0.5 eV of the gap.", "Doping only moves the Fermi level in the static crystal's bands, which is crude at 10²¹ per cm³. Phonon drag and polarons are left out, and whether the crystal can be so doped or so heated isn't calculated."], "caution": "Some of these results are doubtful; see the notes after them.", "structure": {"cell": {"a": 3.131, "b": 10.521, "c": 10.651}, "sites": [["Sr", "4c", 0, 0.1102, 0.25], ["Ta", "8f", 0, 0.3648, 0.074], ["N", "4a", 0, 0, 0], ["N", "4c", 0, 0.4245, 0.25], ["N", "8f", 0, 0.2547, 0.6038]], "relaxed_in": "r²SCAN", "starting_structure": "a calculated one from the Alexandria database"}, "values": {"net_doping_per_cm3": [1e+18, 1e+19, 1e+20, 1e+21], "seebeck_coefficient_microvolt_per_K": {"300 K": [-418, -226, -75, null], "600 K": [-478, -312, -135, null], "900 K": [-232, -322, -180, null]}, "seebeck_coefficient_with_scattering_by_density_of_states_microvolt_per_K": {"300 K": [-374, -186, -49, null], "600 K": [-454, -265, -95, null], "900 K": [-368, -301, -130, null]}, "seebeck_coefficient_by_axis_microvolt_per_K": {"a": {"300 K": [-419, -227, -76, null], "600 K": [-490, -314, -137, null], "900 K": [-299, -338, -185, null]}, "b": {"300 K": [-420, -228, -75, null], "600 K": [-486, -312, -133, null], "900 K": [-276, -326, -172, null]}, "c": {"300 K": [null, -223, -72, null], "600 K": [-429, -306, -129, null], "900 K": [-23, -264, -171, null]}}, "conductivity_over_relaxation_time_1e18_per_ohm_m_s": {"300 K": [0.057, 0.57, 5.5, null], "600 K": [0.06, 0.56, 5.4, null], "900 K": [0.28, 0.62, 5.2, null]}, "conductivity_over_relaxation_time_by_axis_1e18_per_ohm_m_s": {"a": {"300 K": [0.099, 0.99, 9.7, null], "600 K": [0.1, 0.98, 9.6, null], "900 K": [0.46, 1.1, 9.4, null]}, "b": {"300 K": [0.04, 0.4, 3.9, null], "600 K": [0.042, 0.39, 3.8, null], "900 K": [0.19, 0.43, 3.6, null]}, "c": {"300 K": [null, 0.31, 2.9, null], "600 K": [0.033, 0.3, 2.8, null], "900 K": [0.19, 0.34, 2.6, null]}}, "undoped_seebeck_coefficient_microvolt_per_K": {"300 K": -333, "600 K": -239, "900 K": -194}, "undoped_seebeck_coefficient_with_scattering_by_density_of_states_microvolt_per_K": {"300 K": -872, "600 K": -535, "900 K": -374}, "undoped_seebeck_coefficient_by_axis_microvolt_per_K": {"a": {"300 K": -589, "600 K": -371, "900 K": -274}, "b": {"300 K": -582, "600 K": -344, "900 K": -247}, "c": {"300 K": null, "600 K": null, "900 K": 35}}, "undoped_conductivity_over_relaxation_time_1e18_per_ohm_m_s": {"300 K": 1.2e-05, "600 K": 0.018, "900 K": 0.26}, "undoped_conductivity_over_relaxation_time_by_axis_1e18_per_ohm_m_s": {"a": {"300 K": 1.9e-05, "600 K": 0.028, "900 K": 0.42}, "b": {"300 K": 7.6e-06, "600 K": 0.011, "900 K": 0.17}, "c": {"300 K": 1.1e-05, "600 K": 0.014, "900 K": 0.18}}, "undoped_carriers_of_each_sign_per_cm3": {"300 K": 140000000000000.0, "600 K": 2.4e+17, "900 K": 3.7e+18}, "fermi_level_above_the_conduction_band_bottom_eV": {"300 K": [-0.06, 0.01, 0.13, null], "600 K": [-0.17, -0.05, 0.12, null], "900 K": [-0.2, -0.12, 0.09, null]}, "conductivity_mass_in_electron_masses": {"300 K": [0.49, 0.5, 0.51, null], "600 K": [0.51, 0.51, 0.52, null], "900 K": [0.52, 0.52, 0.54, null]}, "seebeck_mass_in_electron_masses": {"300 K": [0.56, 0.56, 0.56, null], "600 K": [0.56, 0.56, 0.57, null], "900 K": [0.57, 0.57, 0.58, null]}, "highest_power_factor_over_relaxation_time_1e10_W_per_m_K2_s": {"300 K": 3.6, "600 K": 9.8, "900 K": 18}, "doping_at_that_power_factor_per_cm3": {"300 K": 4e+19, "600 K": 1e+20, "900 K": 2e+20}, "seebeck_coefficient_at_that_power_factor_microvolt_per_K": {"300 K": -133, "600 K": -132, "900 K": -128}, "gap_of_these_bands_eV": 0.61}, "ground_state": {"method": "r²SCAN", "program": "dft", "energy_above_hull_meV_per_atom": 3, "magnetic_order": "none"}, "notes_on_the_results": {"notes": ["The undoped crystal's own electrons and holes change the coefficient by 10 μV/K or more up to 10¹⁸ per cm³ at 600 K and up to 10¹⁹ at 900 K, and the second set's often at heavier doping and lower temperature too. Those values hang on the gap, and on giving electrons and holes the same relaxation time. r²SCAN usually makes a gap too narrow. HSE06 gives these bands a gap of 1.15 eV.", "The bands have a gap of 0.61 eV, against a gap of 0.62 eV without spin–orbit coupling.", "Within 0.3 eV of their bottom, the conduction bands have minima at the zone-boundary point k = (0, 1, 0) (one valley). Here k is in the reciprocal axes of the conventional cell. Valleys with a barrier of under 15 meV between them count as one. Where two bands cross, the interpolation can make the crossing look like a valley.", "The sums count the calculated bands' states within 1.2 eV of the band edges, with BoltzTraP2's limit on the Fermi function's argument (fd._FD_XMAX) set to 60. For the second set, our script finds the mean squared velocity at each energy in bins of 0.005 meV, on up to eight randomly shifted k-meshes.", "BoltzTraP2 interpolated the bands from 567 k-points that symmetry leaves distinct, and misses further points near the edges by about 1 meV. The crystal's lattice planes lie up to 10.7 Å apart, so each k-point near a band edge was put on a line of 12 across the zone, at right angles to those planes. As a check, the sums were repeated with lines of half as many, and with a Fourier series that is smoother from one line to the next, each time with other random shifts. That changes the given tables of Seebeck coefficients and conductivities by 5% or less, with a coefficient's size taken as at least 86 μV/K and at most 500. Any that it changes by over 5%, or doesn't give, is null, as is an axis's coefficient wherever its conductivity is. So is any mass or power factor that rests on one, or itself changes by over 10%, or whose best doping isn't settled.", "A Seebeck coefficient is also null where the Fermi level would lie over 0.5 eV beyond the gap, which wasn't calculated.", "The remaining notes are on the crystal's structure and ground state.", "At its size, the gap in r²SCAN is typically 20 to 40% too narrow, by our tests, and can be under half the real one."]}, "run_times": {"this_property": ["r²SCAN+SOC single point with band energies, 3 runs (14 atoms, 96 k-points): from 21 s (bands at 100 k-points) to 30 s (bands at 148 k-points) on 16 vCPUs (Intel Xeon), summing to 75 s.", "r²SCAN+SOC single point with band energies, 2 runs (14 atoms, 96 k-points): 70 s (bands at 153 k-points) and 84 s (bands at 154 k-points) on 16 vCPUs (Intel Xeon).", "BoltzTraP2, band interpolation and Boltzmann transport, 3 runs (14 atoms, 8 bands): from 22 s to 30 s (both of those: 567 irreducible k-points) on 4 vCPUs (AMD EPYC), summing to 75 s.", "BoltzTraP2, band interpolation and search for valleys (14 atoms, 8 bands, 266 irreducible k-points): 3 s on 4 vCPUs (AMD EPYC).", "Together these used 66 vCPU-minutes."]}}